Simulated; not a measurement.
{"formula": "LaCrO4(OH)", "space_group": "P2_1/c", "property": "band gap", "method": {"name": "HSE06, without phonons or spin–orbit coupling, but for the values that name the coupling", "program": "dft", "known_error": "We have no test on chromates, and in our tests on 35 oxides of other early transition metals with wide gaps, HSE06 lay 1.0 eV above the measured edge of absorption on average."}, "notes": ["The chromate ion also absorbs light below this gap, by an excitation within the ion, so the gap is no edge of absorption.", "HSE06's band edges were sought on its k-mesh, at points where the ground state's bands lie at or near their edges, and where its own levels pointed to a narrower gap. So a place that symmetry doesn't fix is usually taken from those bands, and is only rough.", "Coordinates of k are in the reciprocal axes of the conventional cell."], "structure": {"cell": {"a": 4.729, "b": 13.181, "c": 7.228, "beta": 111.58}, "sites": [["La", "4e", 0.1664, 0.058, 0.2999], ["Cr", "4e", 0.4092, 0.1478, 0.8823], ["O", "4e", 0.1834, 0.0692, 0.9482], ["O", "4e", 0.2302, 0.5812, 0.0515], ["O", "4e", 0.2505, 0.2417, 0.3198], ["O", "4e", 0.2752, 0.6615, 0.4319], ["O", "4e", 0.472, 0.0962, 0.6943], ["H", "4e", 0.2176, 0.6486, -0.0043]], "relaxed_in": "r²SCAN", "starting_structure": "a measured one from the Crystallography Open Database"}, "values": {"band_gap_eV": 3.93, "gap_type": "indirect", "valence_top_at": "zone-boundary point k = (0.5, 0, −0.5)", "conduction_bottom_at": "Γ", "least_direct_gap_eV": 4.16, "least_direct_gap_at": "near k = (0.4, 0, −0.54)", "band_gap_with_spin_orbit_eV": 3.93}, "ground_state": {"method": "r²SCAN", "program": "dft", "energy_above_hull_meV_per_atom": 0, "band_gap_eV": 2.78, "magnetic_order": "none"}, "notes_on_the_results": {"notes": ["Spin–orbit coupling doesn't change the gap in r²SCAN on this structure, and so is taken not to change HSE06's."]}, "run_times": {"this_property": ["HSE06 single point with band energies (32 atoms, 24 k-points, bands at 6 k-points): 53 s on 16 vCPUs (AMD EPYC).", "r²SCAN+SOC single point with band energies (32 atoms, 24 k-points, with a search for the band edges over many further k-points): 29 s on 16 vCPUs (AMD EPYC).", "Together these used 22 vCPU-minutes.", "Of these, the runs added for a study of the band edges with spin–orbit coupling (methods run: r²SCAN+SOC) used 7.7 vCPU-minutes.", "A calculation may also rest on runs that weren't added for it."]}}